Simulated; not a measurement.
{"formula": "Rb2LiAgF6", "space_group": "Fm-3m", "property": "Bader charges", "method": {"name": "r²SCAN, with Bader's analysis of the density", "program": "our DFT code", "known_error": "In our tests on over 100 crystals, our DFT code's and VASP's mean charges of an element differed by 0.01 e in the median, and by about 0.3 e at most, in perchlorates, where our DFT code's match a calculation with all the electrons."}, "notes": ["A Bader charge is not an oxidation state: in a salt it's usually smaller, and in an alloy it also counts how the atoms share the space.", "Our own script averages the atoms' charges, and gives any maximum of the density on a bond between two like atoms of a non-metal or metalloid to those atoms.", "The remaining notes are on the crystal's structure and ground state.", "r²SCAN can choose the wrong magnetic order, or give one to a crystal that really has none."], "caution": "The crystal's structure or ground state is in some doubt; see the notes after the results.", "values": {"mean_charges_e": {"Rb": 0.91, "Li": 0.93, "Ag": 1.55, "F": -0.71}, "mean_basin_volumes_Å3": {"Rb": 22.4, "Li": 3.2, "Ag": 12.1, "F": 14.1}}, "structure": {"cell": {"a": 8.337}, "sites": [["Rb", "8c", 0.25, 0.25, 0.25], ["Li", "4a", 0, 0, 0], ["Ag", "4b", 0.5, 0.5, 0.5], ["F", "24e", 0.2499, 0, 0]], "relaxed_in": "r²SCAN", "starting_structure": "a calculated one from the Alexandria database"}, "ground_state": {"method": "r²SCAN", "program": "our DFT code", "energy_above_hull_meV_per_atom": 0, "magnetic_order": "antiferromagnetic"}, "notes_on_the_results": {"notes": ["The remaining notes are on the crystal's structure and ground state.", "Without a U, the gap in r²SCAN of a compound with moments on an open d shell can be several times too narrow."]}, "run_times": {"this_property": ["Our DFT code, r²SCAN single point with Bader charges (20 atoms, 216 k-points, spin-polarised): 18 s on 16 vCPUs (Intel Xeon)."]}}